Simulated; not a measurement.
{"formula": "CaLaPtCu", "space_group": "Amm2", "property": "Bader charges", "method": {"name": "r²SCAN, with Bader's analysis of the density", "program": "our DFT code", "known_error": "In our tests on over 100 crystals, our DFT code's and VASP's mean charges of an element differed by 0.01 e in the median, and by about 0.3 e at most, in perchlorates, where our DFT code's match a calculation with all the electrons."}, "notes": ["A Bader charge is not an oxidation state: in a salt it's usually smaller, and in an alloy it also counts how the atoms share the space.", "Our own script averages the atoms' charges, and gives any maximum of the density on a bond between two like atoms of a non-metal or metalloid to those atoms.", "Electrons between the atoms, as in an electride, count as an atom's unless the density has a maximum there.", "The values leave out spin–orbit coupling."], "structure": {"cell": {"a": 4.319, "b": 4.079, "c": 11.018}, "sites": [["Ca", "2a", 0, 0, 0], ["La", "2b", 0.5, 0, 0.2771], ["Pt", "2a", 0, 0, 0.715], ["Cu", "2b", 0.5, 0, 0.5708]], "relaxed_in": "r²SCAN", "starting_structure": "a calculated one from the Alexandria database"}, "values": {"mean_charges_e": {"Ca": 1.34, "La": 1.39, "Pt": -1.76, "Cu": -0.97}, "mean_basin_volumes_Å3": {"Ca": 15.0, "La": 24.0, "Pt": 32.2, "Cu": 25.9}}, "ground_state": {"method": "r²SCAN", "program": "our DFT code", "energy_above_hull_meV_per_atom": 18, "magnetic_order": "none"}, "run_times": {"this_property": ["Our DFT code, r²SCAN single point with Bader charges (4 atoms, 2,160 k-points): 52 s on 4 vCPUs (AMD EPYC)."]}}